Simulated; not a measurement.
{"formula": "Cs3Hg2F9", "space_group": "P-3m1", "property": "relaxed structure and formation energy", "method": {"name": "r²SCAN", "program": "dft", "known_error": "On oxides and halides in our tests, it missed measured formation enthalpies by 0.07 eV per atom and volumes by 1% on average. Its competing phases and elements may have used any of our builds. Put on one zero, their energies agreed within 0.13 meV per atom in nine of ten, but about one magnetic run in fifty ended in another state."}, "notes": ["A learned potential took the relaxation's first steps, and DFT finished it. No distortion of lower symmetry was looked for, except any that an order of spins or orbitals brings, so the crystal may be unstable against one.", "The values with spin–orbit coupling rest on a further run, with no atom moved and the spins started along c. All the others leave it out.", "The hull is built from a list of measured and predicted phases of these elements, in the same method. Most of those were relaxed by a learned potential and then loosely by DFT, which in a few left the potential's cell as it was.", "A label such as Cs1 counts that element's sites, in the structure's order.", "The formation energy is relative to bcc Cs, solid Hg and F₂ molecules.", "Our list of phases has no other structure of this formula, so none was compared.", "Its gap is called direct or indirect in the zone of the magnetic cell, which is twice as large as the crystal's primitive cell and folds its bands.", "r²SCAN can choose the wrong magnetic order, or give one to a crystal that really has none."], "caution": "Some of these results are doubtful; see the notes after them.", "values": {"formation_energy_eV_per_atom": -2.055, "energy_above_hull_meV_per_atom": 34, "cohesive_energy_eV_per_atom": 2.83, "band_gap_eV": 0.2, "gap_is_direct": true, "least_direct_gap_eV": 0.2, "density_g_per_cm3": 5.67, "volume_Å3_per_atom": 20.31, "magnetic_order": "antiferromagnetic", "kind_of_order_is_decided_in_this_method": true, "net_moment_μB_per_formula_unit": 0.0, "formation_energy_with_spin_orbit_eV_per_atom": -2.061, "band_gap_with_spin_orbit_eV": 0.19, "dimensions_of_bonding": 3, "is_polar": false, "nearest_neighbours_Å": {"Hg–F": 2.12, "Cs–F": 3.11}, "neighbours": {"Cs1": "12 F (6 at 3.11 and 6 at 3.19 Å) [CsF₁₂ cuboctahedron]", "Cs2": "12 F (3 at 3.20, 6 at 3.23 and 3 at 3.48 Å) [CsF₁₂ cuboctahedron]", "Hg": "6 F (3 at 2.12 and 3 at 2.22 Å) [HgF₆ octahedron]", "F1": "2 Hg at 2.22 Å (180° apart) and 4 Cs (2 at 3.19 and 2 at 3.48 Å)", "F2": "1 Hg at 2.12 Å and 4 Cs (1 at 3.11, 1 at 3.20 and 2 at 3.23 Å)"}, "shortest_distances_of_other_pairs_Å": {"Cs–Hg": 3.87}, "lowest_mixture_of_other_formulas": [{"formula": "Cs2HgF5", "space_group": "Pnma", "share_of_atoms": 0.571, "formation_energy_eV_per_atom": -2.209, "structure_is_by_analogy": true}, {"formula": "CsHgF4", "space_group": "C2/c", "share_of_atoms": 0.429, "formation_energy_eV_per_atom": -1.927, "structure_is_from": "Alexandria"}], "energy_above_that_mixture_meV_per_atom": 34}, "structure": {"cell": {"a": 6.381, "c": 8.063}, "sites": [["Cs", "1a", 0, 0, 0], ["Cs", "2d", "1/3", "2/3", 0.3657], ["Hg", "2d", "1/3", "2/3", 0.8455], ["F", "3e", 0.5, 0, 0], ["F", "6i", 0.1747, 0.8253, 0.6976]], "relaxed_in": "r²SCAN", "before_relaxation": {"source": "a calculated one from the Alexandria database", "space_group": "P-3m1", "cell": {"a": 6.505, "c": 8.252}, "sites": [["Cs", "1a", 0, 0, 0], ["Cs", "2d", "1/3", "2/3", 0.3684], ["Hg", "2d", "1/3", "2/3", 0.8467], ["F", "3e", 0.5, 0, 0], ["F", "6i", 0.1753, 0.8247, 0.6989]]}}, "notes_on_the_results": {"notes": ["Through its 6 F, Hg shares corners with 3 Hg (Hg–F–Hg 180°). That count leaves out Cs.", "The relaxed crystal is itself among the listed phases, one from Alexandria.", "In its magnetic order, a distortion strains the crystal by up to 1.4% and shifts atoms by up to 0.02 Å, which is averaged out in the structure that is given. Before that averaging, Hg has 6 F at 2.10 to 2.24 Å.", "Spin–orbit coupling changes the gap by at most a third, and on average narrows the direct gaps by under a third of the least one, so the bands are taken not to be inverted by it.", "In r²SCAN, a gap as narrow as this crystal's is often half the real one, or less."]}, "run_times": {"relaxation_and_ground_state": ["The learned potential PET-MAD, first guess at the structure, which DFT may not use (14 atoms): 13 s on 4 vCPUs (Intel Xeon).", "r²SCAN single point, 5 runs (14 atoms): from 11 s (36 k-points, spin-polarised) to 63 s (100 k-points, spin-polarised, light settings) on 4 vCPUs (Intel Xeon), summing to 2.4 min.", "r²SCAN single point, 9 runs (spin-polarised): from 6 s (28 atoms, 50 k-points, light settings) to 64 s (28 atoms, 192 k-points) on 16 vCPUs (AMD EPYC), summing to 2.5 min.", "r²SCAN relaxation, 2 runs (spin-polarised, 6 steps): 9 s (14 atoms, 144 k-points) and 29 s (28 atoms, 36 k-points) on 16 vCPUs (AMD EPYC).", "r²SCAN single point with band energies, 4 runs (28 atoms, spin-polarised): from 13 s (24 k-points, bands at 11 k-points) to 74 s (192 k-points, bands at 99 k-points) on 16 vCPUs (AMD EPYC), summing to 3.2 min.", "r²SCAN+SOC single point with band energies, 2 runs (28 atoms, 24 k-points): 44 s (bands at 11 k-points) and 56 s (with a search for the band edges over many further k-points) on 16 vCPUs (AMD EPYC).", "Together these used 2.3 vCPU-hours."]}}